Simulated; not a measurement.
{"film": "amorphous In–W oxide (In:W = 14:1)", "defect": "a proton", "series": "Protons in whole cells of amorphous oxides, from film to film", "method": "Plane-wave PAW DFT in our DFT code, at the one k-point (¼, ¼, ¼) and at the film's own fixed lattice. r²SCAN found the structures, with the middle of a smooth cutoff at 330 eV in the searches and then at 540 eV. HSE06, DD-PBE0 and HISS are single points at those structures, at 510 eV. DD-PBE0 has 1/ε∞ = 0.24 of exact exchange, by the film's calculated ε∞, and HISS is a double range-separated hybrid. An even number of electrons was relaxed without spin, and then tested for a lower magnetic state in r²SCAN, but in the hybrids' single points only where W has about a fifth or more of r²SCAN's highest filled level. \"HSE06, relaxed\" has each structure converged again in HSE06. The search alone was at the k-point (½, ½, ½). A site is named by the metals about its O in the perfect film. The proton was relaxed from three starts on every O, and from more on the lower ones, with no anneal of the film. The hydride was relaxed in holes throughout the cell, and again about the lowest. No search was made for single electrons on one or two W ions, which r²SCAN may not hold. A minimum or a hop wasn't kept if its atoms that move over 0.5 Å are 20 or more, and form a chain across the cell, and so join their own images. A glass can relax for good when it's disturbed. So at low or limiting minima the defect was undone and the film relaxed, and any gain of over 0.05 eV was added back there, and at each minimum that is nearer to that film than to the first. That test can miss a gain, so a low site may still owe some of its depth to one. It can also find a gain that a form hadn't taken, which puts that form too high. At −1, H was also searched throughout the cell as a hydroxyl beside two electrons that metals trap, mostly by drawing two metals together as the O between them made way, or by making room for a lone pair on any Sn, Sb or Ge. That search was at (¼, ¼, ¼), and passed over any form whose undoing left the glass itself lower. Each such form has its own correction for images. It had no hops, so how fast it arises is unknown. Hops between those minima were then tried in rounds, the likeliest to carry the flow first, by nudged elastic bands or from guessed saddles, and each saddle was converged and relaxed down both sides. It gets the lesser of their gains, and lies no lower than either. A converged elastic band also joins its own ends, at its top, and a low one that failed to was run longer, with twice the images. A band can step over a narrow saddle or a gain, or pass through a minimum or a hop that spans the cell, and so may join its ends too low. The search paired only minima whose O lie within 3.5 Å in the perfect film, and tried at most two hops between two O. But the film can shift two O together, so a last stage also allowed pairs whose O lie further apart, and any hop that was guessed to be low. It tried those that were likely to lower the way across, in up to six rounds. The long-range barrier is the top of the lowest way that was found from a site to its own periodic image, over the cell's lowest site, without the zero-point energy. The diffusivity D is that of one defect in equilibrium on the whole periodic network, as the mean of three axes. The search aims at the lowest way in any direction, so D is often that of one channel, which repeats from cell to cell. Rates are from harmonic transition-state theory with quantum modes and no thermal expansion, times Skodje and Truhlar's tunnelling factor for a parabolic barrier. A prefactor is one saddle's rate divided by exp(−barrier/kT), so it includes the zero-point energy, which the barrier leaves out. Every method's rate has r²SCAN's prefactor, in which any other mode within 15 cm⁻¹ of zero counts as 15. The modes are the whole cell's, at the search's settings. A site's share of the time includes its vibrations' free energy, and a rate from the lowest site counts only for that site's share. Only the sites and saddles that matter most were converged at 540 eV, and have their own hybrids and modes. The rest keep the search's energies, moved as those moved on average, though a hybrid can reorder them by a few tenths of an eV. A step's free energy is never taken as lower than that of either end. Where unconverged minima more than halved D in that way, the weightiest were converged too. A missed hop would make D too low, and a missed deeper site too high. A real film also has rarer and deeper sites than one cell, and other defects that trap, so fewer defects should move more slowly there. A formation energy has the Fermi level at the same method's conduction edge, with the atoms at rest, counts O from ½O₂ and H from ½H₂, and has Kumagai and Oba's correction for a charge's images, as the mean over the cell's converged structures at that charge. The level is the Fermi level at which the lowest forms that were found at the two charges tie, wherever they lie in the cell. It's counted from that edge, so one in the gap is negative. D at the edge is for the Fermi level at the conduction edge, if the proton freely becomes the cell's lowest hydride or, where that was searched, its lowest hydroxyl beside two trapped electrons, which are assumed not to move. It counts H's own three modes in each. A hydride can in fact hop, which may raise it by several decades where the (+1/−1) level is in the gap, while a lower form at −1 would lower it. A metal counts as bonded to O and to H within 2.65 and 2.45 Å for In and 2.55 and 2.25 Å for W. A bond to O is broken or made if it passes that by 0.15 Å on both sides.", "film's_making": "The film is modelled by 6 cubic and periodic cells of 156 atoms, with no surface and no hydrogen of their own. They're fully oxidised (In at +3, W at +6), so no cation dopes them, and they have no carriers. A learned potential cooled each from a melt, at 30 K/ps from 1,900 to 700 K, at no pressure. Its cations began mixed at random, and cells so small can't show whether they would separate. 1 more of this film's cells was dropped for beginning to crystallise. r²SCAN relaxed the cells to zero pressure, though a cube keeps a shear stress, mostly of 1 to 2 GPa, and aged them: it put a vacancy (neutral, and +2) or a proton at each O, or a hydride beside each metal atom, relaxed, undid that and relaxed again, and kept forms that were over 0.04 eV lower with no O–O or metal–metal bond. A wider search can still find lower ones. A sputtered or ALD film isn't made so, and its structure may differ.", "known_errors": "The following tests are of the same methods in amorphous In–Ga–Zn oxides, and not in this film. In six cells of different compositions, r²SCAN's search went on with more starts at every O and about 70% more hops, but within its limits on which minima it pairs. That moved the barrier by at most 0.04 eV (3%), and D at 300 °C by at most 0.4 of a decade. An anneal by a learned potential, of 32 ps at up to 900 K, then led to a deeper site in two, by 0.12 and 0.18 eV (9 and 15% of the barrier, and about a decade in D), or in all six, by up to 0.5, if changes that span the cell count. In 14 cells the lowest site and the two weightiest saddles were converged again in a cell eight times as large, in r²SCAN at the lower cutoff and with no new search. The heights of 27 saddles moved by 0.12 eV (root mean square; 9% of the mean barrier), and by up to 0.3, while 1 didn't converge. None of those cells was of lowered density. Some of a site's depth in a hybrid may be a gain of the film's that r²SCAN lacks. The remaining tests were of single hops in such films. At the full cutoff and with opposite finite differences, 12 hops' r²SCAN prefactors moved by 0.08 of a decade (root mean square; 20%), but the harmonic approximation itself wasn't tested. At the same structures, 31 r²SCAN barriers differed in VASP by 0.05 eV (root mean square; 6%). Against the RPA at the same structures, 36 barriers of defects with H were on average 12% lower in r²SCAN, and 7 to 8% in HSE06 and DD-PBE0, while HISS's scattered by 12%. For 24 of bare vacancies, the root mean square difference was 5% in HSE06 and DD-PBE0, 10% in r²SCAN and 14% in HISS.", "lab_check": "Nothing that this method gives for defects in this film has been checked against measurements. Against six measured amorphous oxides with Sn or Mg, HSE06's gaps were on average 31% too narrow, and HISS's and DD-PBE0's 12 and 15% off (root mean squares). What follows is of the same method in oxides of In, Ga and Zn alone. For H⁺ in crystalline In₂O₃, HSE06's diffusivity at 450 °C was 6 times the measured one, within our bar of 30 times, but its activation energy was 44% (0.21 eV) too high, which misses our bar of 25%. In amorphous InGaZnO₄, HSE06's diffusivity (a geometric mean of eight cells) was off from four measured ones by a factor of 12 (from the logarithms' root mean square), within the bar of 30, being about 12 times too low at 100 °C and 19 times too high at 400. Its activation energy was 54% (0.44 eV) over the slope through those four, which misses the bar of 25%, and the other methods' were 46 to 68% over. The search was widened after the first comparison, in which HSE06 had a factor of 14 and 61%. The four are from one study, by way of a later paper's figure, of films rich in H whose ratio we took to be 1:1:1, and don't lie on one line: deuterium's slope up to 200 °C is 0.89 eV, and H's from 300 °C is 1.29. In crystalline ZnO, where we set no bar as measured slopes disagree, HSE06's diffusivity at 300 °C was about 85 times two measured ones, which traps may lower. Models of films' anneals and transistors' drift that were built on like calculations have missed their tests against measurements.", "cell": {"name": "cell 5", "atoms": "In56 W4 O96", "side_Å": 12.61, "film's_density_g/cm³": 7.04, "defects_per_cm³": "5e+20"}, "search": "433 relaxations and 376 tried hops (16 of them in the last stage) gave 297 minima and 284 saddles that were kept. Of those, 6 sites and 18 tops were converged at 540 eV and kept, which in r²SCAN at 300 °C have 100% of the defect's time and 74% of the resistance. The main ones are given.", "lowest_sites": [{"site": "O 127 (In3)", "hydrogen": [{"nearest_O_Å": 0.985, "next_O_Å": 1.64, "between_those_O_Å": 2.59, "nearest_O's_metals": "In at 2.14 Å (6 O), In at 2.27 Å (6 O), In at 2.31 Å (5 O)", "Bader_charge_e": 0.63}], "film's_change": {"furthest_move": "O by 0.42 Å", "bonds_broken": "1 In–O"}, "over_the_lowest_eV": {"r²SCAN": 0.0, "HSE06": 0.0, "DD-PBE0": 0.0, "HISS": 0.1, "HSE06, relaxed": 0.0}, "share_of_the_defect's_time_in_r²SCAN": {"100 °C": "99%", "400 °C": "87%"}}, {"site": "O 90 (In3)", "hydrogen": [{"nearest_O_Å": 0.99, "next_O_Å": 1.67, "between_those_O_Å": 2.55, "nearest_O's_metals": "In at 2.07 Å (5 O), In at 2.21 Å (6 O)", "Bader_charge_e": 0.62}], "film's_change": {"furthest_move": "In by 0.63 Å", "move_over_0.5_Å": "1 In and 1 O", "bonds_broken": "2 In–O", "bonds_made": "3 In–O"}, "over_the_lowest_eV": {"r²SCAN": 0.15, "HSE06": 0.1, "DD-PBE0": 0.11, "HISS": 0.16, "HSE06, relaxed": 0.06}, "share_of_the_defect's_time_in_r²SCAN": {"100 °C": "0%", "400 °C": "3%"}}, {"site": "O 91 (In4)", "hydrogen": [{"nearest_O_Å": 1.028, "next_O_Å": 1.42, "between_those_O_Å": 2.45, "nearest_O's_metals": "In at 2.12 Å (5 O), In at 2.16 Å (5 O), In at 2.33 Å (6 O)", "Bader_charge_e": 0.64}], "film's_change": {"furthest_move": "O by 2.36 Å", "move_over_0.5_Å": "12 O and 7 In", "bonds_broken": "11 In–O and 1 W–O", "bonds_made": "10 In–O"}, "over_the_lowest_eV": {"r²SCAN": 0.46, "HSE06": 0.18, "DD-PBE0": 0.21, "HISS": 0.0, "HSE06, relaxed": 0.17}, "share_of_the_defect's_time_in_r²SCAN": {"100 °C": "0%", "400 °C": "0%"}, "notes": ["This site came from another search of the cell, and was added once this one had ended. No hop from it or form at −1 about it was tried here, so the long-range barrier and D hold only once it's in equilibrium with the other sites. The lowest way out of it that a search at a single site found was 0.98 eV high in r²SCAN."]}], "lowest_way_across_in_r²SCAN": {"steps": 20, "sites": "O 76 (In4), O 85 (In4), O 143 (In3), O 93 (In4), O 134 (In4), O 68 (In4), O 104 (In4), O 66 (In4), O 76 (In4)"}, "limiting_steps": [{"step": "the proton turns on its O", "top": "a saddle", "sites": ["In4"], "H_moves_Å": 2.15, "film's_change": {"furthest_move": "In by 0.35 Å"}, "hydrogen": [{"nearest_O_Å": 0.959, "next_O_Å": 2.23, "between_those_O_Å": 2.88, "nearest_O's_metals": "In at 2.17 Å (6 O), In at 2.21 Å (6 O), In at 2.49 Å (5 O)", "Bader_charge_e": 0.5}], "atoms_within_3.5_Å_of_the_moving_H_xyz": "H 0.00 0.00 0.00; O 0.42 -0.81 0.29; In -1.27 1.69 -0.64; O 0.62 1.14 -1.81; O 0.43 2.04 0.81; In 1.26 0.38 1.90; O -2.47 -0.10 0.11; In 0.60 -0.97 -2.19; In -1.36 -2.13 0.22; O -1.32 -1.75 -1.79; O -0.98 0.67 2.86; O 3.01 0.76 0.62; In 2.12 2.30 -0.61; O 2.29 -1.89 -1.50; O -2.17 0.96 -2.49", "imaginary_wavenumber_cm⁻¹": 262, "over_the_lowest_site_eV": {"r²SCAN": 1.38, "HSE06": 1.39, "DD-PBE0": 1.39, "HISS": 1.57, "HSE06, relaxed": 1.38}, "prefactor_from_r²SCAN's_lowest_site_THz": {"100 °C": 9.2, "200 °C": 10.0, "300 °C": 11.0, "400 °C": 11.0}, "share_of_the_network's_resistance_in_r²SCAN": {"100 °C": "20%", "400 °C": "16%"}, "sets_the_barrier_in": ["HSE06", "DD-PBE0", "HSE06, relaxed"]}, {"step": "the proton moves to another O, with its O–H bond whole at the top", "top": "a saddle", "sites": ["In4", "In2W"], "H_moves_Å": 2.66, "film's_change": {"furthest_move": "O by 0.50 Å", "bonds_made": "2 In–O"}, "hydrogen": [{"nearest_O_Å": 0.965, "next_O_Å": 2.33, "between_those_O_Å": 2.74, "nearest_O's_metals": "In at 2.12 Å (7 O), W at 2.20 Å (6 O), In at 2.60 Å (6 O)", "Bader_charge_e": 0.57}], "atoms_within_3.5_Å_of_the_moving_H_xyz": "H 0.00 0.00 0.00; O -0.91 0.27 -0.18; O -0.07 -2.33 0.01; O 1.25 -0.07 -1.97; In 0.59 -0.79 2.15; In -0.65 1.53 -1.87; O 2.26 -0.03 1.19; O -1.49 -1.05 2.02; In -1.30 -1.82 -1.67; W -2.67 0.33 1.12; O -0.48 2.94 0.05; O 0.70 1.31 2.64; O -3.01 -1.30 -0.20; O -2.01 -0.12 -2.66; O 2.71 -2.16 -0.44", "imaginary_wavenumber_cm⁻¹": 238, "over_the_lowest_site_eV": {"r²SCAN": 1.42, "HSE06": 1.36, "DD-PBE0": 1.36, "HISS": 1.47, "HSE06, relaxed": 1.33}, "prefactor_from_r²SCAN's_lowest_site_THz": {"100 °C": 8.3, "200 °C": 9.8, "300 °C": 11.0, "400 °C": 12.0}, "share_of_the_network's_resistance_in_r²SCAN": {"100 °C": "18%", "400 °C": "9%"}}, {"step": "the proton turns on its O", "top": "a saddle", "sites": ["In4"], "H_moves_Å": 1.95, "film's_change": {"furthest_move": "O by 0.76 Å", "move_over_0.5_Å": "2 O", "bonds_broken": "1 In–O", "bonds_made": "2 In–O"}, "hydrogen": [{"nearest_O_Å": 0.968, "next_O_Å": 2.13, "between_those_O_Å": 2.93, "nearest_O's_metals": "In at 2.22 Å (5 O), In at 2.35 Å (6 O), In at 2.43 Å (6 O)", "Bader_charge_e": 0.54}], "atoms_within_3.5_Å_of_the_moving_H_xyz": "H 0.00 0.00 0.00; O -0.60 0.67 0.36; O 2.04 -0.18 -0.56; In 0.75 -1.11 -1.98; In 0.18 0.28 2.40; O 0.58 -1.67 1.77; In -0.68 2.05 -1.54; O -0.94 -2.44 -1.10; O -2.27 0.70 -1.84; In -3.03 0.62 0.15; In -1.43 -2.58 0.96; O -2.70 -0.94 1.36; O 0.62 1.01 -2.99; O 0.12 2.45 2.19; In 2.71 -1.87 0.53; O 1.09 3.05 -1.08", "imaginary_wavenumber_cm⁻¹": 437, "over_the_lowest_site_eV": {"r²SCAN": 1.43, "HSE06": 1.41, "DD-PBE0": 1.42, "HISS": 1.57, "HSE06, relaxed": 1.4}, "prefactor_from_r²SCAN's_lowest_site_THz": {"100 °C": 29.0, "200 °C": 29.0, "300 °C": 30.0, "400 °C": 30.0}, "share_of_the_network's_resistance_in_r²SCAN": {"100 °C": "13%", "400 °C": "6%"}, "sets_the_barrier_in": ["r²SCAN"]}, {"step": "the proton moves to another O", "top": "a saddle", "sites": ["In3", "In4"], "H_moves_Å": 0.81, "film's_change": {"furthest_move": "In by 0.21 Å"}, "hydrogen": [{"nearest_O_Å": 1.188, "next_O_Å": 1.26, "between_those_O_Å": 2.44, "nearest_O's_metals": "In at 2.24 Å (6 O), In at 2.25 Å (5 O), In at 2.32 Å (6 O)", "Bader_charge_e": 0.6}], "atoms_within_3.5_Å_of_the_moving_H_xyz": "H 0.00 0.00 0.00; O 1.09 0.48 -0.02; O -1.06 -0.67 -0.13; In 1.35 -1.31 -1.45; In -1.49 0.47 -1.88; In 0.93 0.81 2.20; O -0.68 -0.51 2.42; O 1.22 -2.43 0.30; In -0.59 -2.40 1.29; In -2.56 0.01 1.12; O -0.44 2.28 1.71; O -0.03 2.05 -2.05; O -0.44 -1.29 -2.57; O -2.57 1.66 -0.37; In 0.27 3.14 -0.13; In 3.07 1.32 -0.64", "imaginary_wavenumber_cm⁻¹": 843, "over_the_lowest_site_eV": {"r²SCAN": 1.33, "HSE06": 1.37, "DD-PBE0": 1.38, "HISS": 1.55, "HSE06, relaxed": 1.31}, "prefactor_from_r²SCAN's_lowest_site_THz": {"100 °C": 520.0, "200 °C": 250.0, "300 °C": 160.0, "400 °C": 120.0}, "share_of_the_network's_resistance_in_r²SCAN": {"100 °C": "0%", "400 °C": "1%"}, "sets_the_barrier_in": ["HISS"]}], "long-range_barrier_eV": {"r²SCAN": 1.43, "HSE06": 1.39, "DD-PBE0": 1.39, "HISS": 1.55, "HSE06, relaxed": 1.38}, "its_range_across_methods": {"eV": 0.17, "percent_of_their_mean": 12}, "that_barrier_plus_the_lowest_site's_formation_energy_eV": {"r²SCAN": -0.22, "HSE06": -0.16, "DD-PBE0": 0.11, "HISS": 0.19, "HSE06, relaxed": -0.11}, "level_(+1/−1)_between_the_lowest_forms,_with_H⁻_alone_at_−1,_from_the_conduction_edge_eV": {"r²SCAN": 1.42, "HSE06": 1.28, "DD-PBE0": 1.0, "HISS": 0.93, "HSE06, relaxed": 1.21}, "that_level_with_the_lower_of_H⁻_and_a_hydroxyl_beside_two_trapped_electrons_eV": {"r²SCAN": 1.03, "HSE06": 0.85, "DD-PBE0": 0.59, "HISS": 0.49, "HSE06, relaxed": 0.8}, "methods_agree_on_that_one's_sign": true, "diffusivity": {"100 °C": {"log10_of_D_in_cm²/s": {"r²SCAN": -19.9, "HSE06": -19.7, "DD-PBE0": -19.8, "HISS": -21.1, "HSE06, relaxed": -19.4}, "range_in_decades": 1.7, "log10_of_D_at_the_edge": "the same", "proton's_over_deuteron's_in_r²SCAN": 1.6}, "200 °C": {"log10_of_D_in_cm²/s": {"r²SCAN": -15.8, "HSE06": -15.7, "DD-PBE0": -15.8, "HISS": -16.8, "HSE06, relaxed": -15.5}, "range_in_decades": 1.3, "log10_of_D_at_the_edge": "the same", "proton's_over_deuteron's_in_r²SCAN": 1.5}, "300 °C": {"log10_of_D_in_cm²/s": {"r²SCAN": -13.2, "HSE06": -13.1, "DD-PBE0": -13.2, "HISS": -14.0, "HSE06, relaxed": -12.9}, "range_in_decades": 1.1, "log10_of_D_at_the_edge": "the same", "proton's_over_deuteron's_in_r²SCAN": 1.4}, "400 °C": {"log10_of_D_in_cm²/s": {"r²SCAN": -11.4, "HSE06": -11.3, "DD-PBE0": -11.3, "HISS": -12.0, "HSE06, relaxed": -11.1}, "range_in_decades": 0.9, "log10_of_D_at_the_edge": "the same", "proton's_over_deuteron's_in_r²SCAN": 1.4}}, "Arrhenius_fit_of_D": {"activation_energy_eV": {"r²SCAN": 1.41, "HSE06": 1.39, "DD-PBE0": 1.4, "HISS": 1.51, "HSE06, relaxed": 1.38}, "log10_of_D0_in_cm²/s": {"r²SCAN": -0.8, "HSE06": -0.9, "DD-PBE0": -0.9, "HISS": -0.7, "HSE06, relaxed": -0.8}}, "notes": ["The defect was undone at 53 minima of charge +1, and the film gained under 0.05 eV at each, in r²SCAN.", "At 540 eV, 1 of the search's low minima became the same structure as another, which is counted once."], "run_times": ["rough r²SCAN relaxations of a search, in our DFT code, 59 runs (156 atoms): 41 to 601 s each on 4 vCPUs (AMD EPYC, Intel Xeon).", "rough r²SCAN searches for saddles, from guesses or nudged elastic bands, with their descents, in our DFT code, 372 runs (157 atoms): 87 to 5,738 s each on 4 vCPUs (AMD EPYC, Intel Xeon).", "rough r²SCAN nudged elastic bands with twice the images, and their saddles and descents, in our DFT code (157 atoms): 637 s on 8 vCPUs (AMD EPYC).", "r²SCAN relaxation and single point, in our DFT code, 9 runs (156 to 157 atoms): 222 to 536 s each on 8 vCPUs (AMD EPYC, Intel Xeon).", "single points in HSE06, DD-PBE0, HISS, with the search for lower states, in our DFT code, 27 runs (156 to 157 atoms): 41 to 122 s each on one H100.", "HSE06 relaxation and single point, in our DFT code, 7 runs (157 atoms): 23 to 42 s each on one H100.", "the whole cell's rough r²SCAN force constants, by finite differences, in our DFT code, 25 runs (157 atoms): 117 to 199 s each on one H100.", "r²SCAN saddle search and single point, in our DFT code, 18 runs (157 atoms): 225 to 912 s each on 8 vCPUs (AMD EPYC, Intel Xeon).", "HSE06 saddle search and single point, in our DFT code, 18 runs (157 atoms): 29 to 70 s each on one H100.", "the molecule H₂ in each method, in our DFT code (2 atoms): 312 s on 8 vCPUs (Intel Xeon)."]}